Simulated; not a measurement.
{"formula": "C24H34O2S2", "space_group": "P-1", "property": "band gap", "method": {"name": "HSE06, without phonons or spin–orbit coupling, but for the values that name the coupling", "program": "dft", "known_error": ""}, "notes": ["Coordinates of k are in the reciprocal axes of the conventional cell."], "structure": {"cell": {"a": 4.965, "b": 6.951, "c": 15.914, "alpha": 98.21, "beta": 93.86, "gamma": 96.42}, "sites": [["C", "2i", 0.0653, 0.4902, 0.3492], ["C", "2i", 0.0975, 0.2094, 0.6184], ["C", "2i", 0.1009, 0.398, 0.6004], ["C", "2i", 0.1863, 0.2703, 0.9358], ["C", "2i", 0.1954, 0.5924, 0.2923], ["C", "2i", 0.2041, 0.051, 0.9218], ["C", "2i", 0.2417, 0.0504, 0.5828], ["C", "2i", 0.3773, 0.5186, 0.2272], ["C", "2i", 0.3889, 0.9865, 0.8533], ["C", "2i", 0.4124, 0.303, 0.2253], ["C", "2i", 0.4141, 0.7683, 0.8452], ["C", "2i", 0.4283, 0.088, 0.5144], ["H", "2i", 0.0004, 0.9708, 0.9048], ["H", "2i", 0.0534, 0.3109, 0.9859], ["H", "2i", 0.0819, 0.338, 0.353], ["H", "2i", 0.1073, 0.3183, 0.8775], ["H", "2i", 0.2121, 0.2152, 0.2159], ["H", "2i", 0.221, 0.455, 0.553], ["H", "2i", 0.2104, 0.6851, 0.8335], ["H", "2i", 0.2761, 0.0058, 0.9817], ["H", "2i", 0.2954, 0.5415, 0.164], ["H", "2i", 0.3114, 0.0207, 0.7917], ["H", "2i", 0.3096, 0.1291, 0.4607], ["H", "2i", 0.3871, 0.3533, 0.9544], ["H", "2i", 0.4084, 0.9294, 0.1318], ["H", "2i", 0.4244, 0.7832, 0.4619], ["H", "2i", 0.4231, 0.3927, 0.7616], ["H", "2i", 0.4947, 0.7206, 0.7131], ["H", "2i", 0.5002, 0.2644, 0.0938], ["O", "2i", 0.2105, 0.8906, 0.6078], ["S", "2i", 0.1148, 0.8285, 0.3018]], "relaxed_in": "r²SCAN+rVV10", "starting_structure": "a measured one from the Crystallography Open Database"}, "values": {"band_gap_eV": 3.79, "gap_type": "indirect", "valence_top_at": "zone-boundary point k = (0.5, −0.5, 0.5)", "conduction_bottom_at": "zone-boundary point k = (0, 0, 0.5)", "least_direct_gap_eV": 3.85, "least_direct_gap_at": "zone-boundary point k = (0.5, 0, 0)", "band_gap_with_spin_orbit_eV": 3.79}, "ground_state": {"method": "r²SCAN+rVV10", "program": "dft", "energy_above_hull_meV_per_atom": 101, "band_gap_eV": 3.05, "magnetic_order": "none"}, "notes_on_the_results": {"notes": ["Spin–orbit coupling doesn't change the gap in r²SCAN on this structure, and so is taken not to change HSE06's."]}, "run_times": {"this_property": ["HSE06 single point with band energies (62 atoms, 12 k-points, bands at 7 k-points): 30 s on 16 vCPUs (AMD EPYC).", "r²SCAN single point, 2 runs (62 atoms): 8 s (24 k-points) and 19 s (80 k-points) on 16 vCPUs (AMD EPYC).", "r²SCAN single point with band energies, 2 runs (62 atoms, 24 k-points): 14 s (bands at 36 k-points) and 20 s (bands at 83 k-points) on 16 vCPUs (AMD EPYC).", "r²SCAN+SOC single point with band energies (62 atoms, 24 k-points, with a search for the band edges over many further k-points): 23 s on 16 vCPUs (AMD EPYC).", "Together these used 30 vCPU-minutes.", "Of these, the runs added for a study of the band edges with spin–orbit coupling (methods run: r²SCAN, r²SCAN+SOC) used 22 vCPU-minutes.", "A calculation may also rest on runs that weren't added for it."]}}